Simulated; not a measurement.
{"formula": "AgMg2AlTe4", "space_group": "I-42m", "property": "shifts of the vibrations at Γ with pressure", "method": {"name": "harmonic modes at Γ, from force constants by displacements in r²SCAN+rVV10, in cells with 2% less and more volume, with the shape and atoms relaxed", "program": "The DFT code, with our own scripts for the modes and their slopes", "known_error": "In our tests on 14 insulators without moments, half of 62 measured slopes, all under 10 cm⁻¹ per GPa, were met within 0.4, and nine in ten within 1.1."}, "notes": ["A Grüneisen parameter is −d ln ν/d ln V, and a slope is that times the frequency over the bulk modulus, both at zero pressure and 0 K.", "Under 50 cm⁻¹ neither a Grüneisen parameter nor a slope counts as a value, since a small error in the forces can change them much.", "In our tests, two codes' Grüneisen parameters differed by up to 0.15 for lines above 170 cm⁻¹, and mostly by up to 0.4 for those from 90 to 150, and none under 90 was compared. For a line near 90 cm⁻¹ that pressure softens fast, they were −5.9 and −4.4.", "Polar modes are taken at their transverse frequencies.", "The values leave out spin–orbit coupling.", "The remaining notes are on the crystal's structure and ground state.", "r²SCAN+rVV10 puts Cu's and Ag's filled d levels too high, so such a compound's gap is typically 0.6 to 1.1 eV too narrow, and can close.", "With spin–orbit coupling a gap in r²SCAN+rVV10 is usually too narrow, so it needn't be nearer the real one than the gap without."], "values": {"highest_mode_slope_cm-1_per_GPa": 7.7, "highest_mode_gruneisen_parameter": 1.07, "least_gruneisen_parameter_of_modes_from_50_cm-1": -1.1, "modes": [{"frequency_cm-1": 38, "symmetry": "E", "allowed_in": "Raman and infrared", "gruneisen_parameter": null, "slope_cm-1_per_GPa": null, "kinetic_energy_and_motion": "Te 58%, Ag 34%"}, {"frequency_cm-1": 53, "symmetry": "B2", "allowed_in": "Raman and infrared", "gruneisen_parameter": -0.2, "slope_cm-1_per_GPa": -0.3, "kinetic_energy_and_motion": "Ag 55%, Te 37%"}, {"frequency_cm-1": 72, "symmetry": "B1", "allowed_in": "Raman", "gruneisen_parameter": -1.1, "slope_cm-1_per_GPa": -1.8, "kinetic_energy_and_motion": "Te 79%, Mg 21%"}, {"frequency_cm-1": 80, "symmetry": "E", "allowed_in": "Raman and infrared", "gruneisen_parameter": -0.9, "slope_cm-1_per_GPa": -1.6, "kinetic_energy_and_motion": "Te 83%"}, {"frequency_cm-1": 118, "symmetry": "A2", "allowed_in": "neither Raman nor infrared", "gruneisen_parameter": 1.3, "slope_cm-1_per_GPa": 3.5, "kinetic_energy_and_motion": "Te 100%"}, {"frequency_cm-1": 118, "symmetry": "A1", "allowed_in": "Raman", "gruneisen_parameter": 1.5, "slope_cm-1_per_GPa": 4.1, "kinetic_energy_and_motion": "Te 100%"}, {"frequency_cm-1": 119, "symmetry": "E", "allowed_in": "Raman and infrared", "gruneisen_parameter": 2.4, "slope_cm-1_per_GPa": 6.7, "kinetic_energy_and_motion": "Ag 49%, Te 49%"}, {"frequency_cm-1": 125, "symmetry": "B2", "allowed_in": "Raman and infrared", "gruneisen_parameter": 1.8, "slope_cm-1_per_GPa": 5.2, "kinetic_energy_and_motion": "Te 69%, Ag 29%"}, {"frequency_cm-1": 142, "symmetry": "A1", "allowed_in": "Raman", "gruneisen_parameter": 1.1, "slope_cm-1_per_GPa": 3.7, "kinetic_energy_and_motion": "Te 100%"}, {"frequency_cm-1": 241, "symmetry": "B1", "allowed_in": "Raman", "gruneisen_parameter": 1.95, "slope_cm-1_per_GPa": 10.8, "kinetic_energy_and_motion": "Mg 79%, Te 21%; stretches Mg–Te"}, {"frequency_cm-1": 246, "symmetry": "E", "allowed_in": "Raman and infrared", "gruneisen_parameter": 1.83, "slope_cm-1_per_GPa": 10.3, "kinetic_energy_and_motion": "Mg 81%, Te 18%; stretches Mg–Te"}, {"frequency_cm-1": 253, "symmetry": "E", "allowed_in": "Raman and infrared", "gruneisen_parameter": 1.67, "slope_cm-1_per_GPa": 9.7, "kinetic_energy_and_motion": "Mg 89%; stretches Mg–Te"}, {"frequency_cm-1": 257, "symmetry": "B2", "allowed_in": "Raman and infrared", "gruneisen_parameter": 1.47, "slope_cm-1_per_GPa": 8.7, "kinetic_energy_and_motion": "Mg 79%; stretches Mg–Te"}, {"frequency_cm-1": 307, "symmetry": "E", "allowed_in": "Raman and infrared", "gruneisen_parameter": 1.09, "slope_cm-1_per_GPa": 7.7, "kinetic_energy_and_motion": "Al 86%; stretches Al–Te"}, {"frequency_cm-1": 311, "symmetry": "B2", "allowed_in": "Raman and infrared", "gruneisen_parameter": 1.07, "slope_cm-1_per_GPa": 7.7, "kinetic_energy_and_motion": "Al 81%; stretches Al–Te"}], "bulk_modulus_GPa": 43, "percent_change_of_axes_for_1_percent_of_volume": {"a": 0.33, "c": 0.34}}, "structure": {"cell": {"a": 6.402, "c": 12.414}, "sites": [["Ag", "2a", 0, 0, 0], ["Mg", "4d", 0, 0.5, 0.25], ["Al", "2b", 0, 0, 0.5], ["Te", "8i", 0.2378, 0.2378, 0.3794]], "relaxed_in": "r²SCAN+rVV10", "starting_structure": "a calculated one from the Alexandria database"}, "ground_state": {"method": "r²SCAN+rVV10", "program": "dft", "energy_above_hull_meV_per_atom": 6, "magnetic_order": "none"}, "notes_on_the_results": {"notes": ["A separate calculation of its harmonic spectrum, by frozen waves, found no imaginary mode at its own wavevectors."]}, "run_times": {"this_property": ["r²SCAN+rVV10 relaxation in a fixed cell, 5 runs (8 atoms, 147 k-points): from 7 s (2 steps) to 15 s (3 steps) on 16 vCPUs (AMD EPYC), summing to 46 s.", "r²SCAN+rVV10 finite-difference Γ-point phonons with their ground state, 3 runs (8 atoms, 75 k-points): 37 to 61 s each on 16 vCPUs (AMD EPYC), summing to 2.3 min.", "Together these used 49 vCPU-minutes."]}}